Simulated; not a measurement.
{"material": "amorphous TiO₂ on InAs", "family": "amorphous insulators on silicon, germanium and other cubic channels", "design": {"channel": "InAs", "host": "Ti", "guest": null, "share": 0.1, "nitrogen": 0}, "what": "one periodic stack of amorphous TiO₂ and InAs(001), with two interfaces", "formula": "In48Ti52As40O116", "method": "A stack is periodic, with two abrupt interfaces on InAs(001), and has no native oxide, interlayer, hydrogen or fixed charge. Both of the channel's faces end in In. The insulator has just enough extra anions to take the electrons of the faces' cut bonds. The insulator was melted and quenched between the faces by the learned potential PET-MAD, with every mass set to 25 u, under restraints that keep the channel whole, its back bonds free of anions, the anions apart and the film unpolarised. Then r²SCAN relaxed it for up to about eight steps at one k-point, with the channel's inner planes held, and lined up the two sides by the potentials at their atoms. The insulator's edges are medians over 6 cells of the glass alone, which PET-MAD quenched and r²SCAN relaxed. They are from PBE0 with 1/ε∞ of exact exchange, in one snapshot of PET-MAD's zero-point and 300 K vibrations. The channel's edges are HSE06's at r²SCAN's lattice, with the valence edge raised as spin–orbit coupling raises r²SCAN's. The code is our DFT code, but for the channel's lattice and spin–orbit shift and the glass's ε∞, which are VASP's.", "check_against_measurements": {"summary": "This method failed its check, against internal photoemission from one group on 12 channels and photoemission from seven groups on silicon. Between channels, a change in the insulator's conduction edge over the channel's valence edge was 0.68 eV off (root mean square), where 0.5 was allowed and predicting no change gives 0.70. A change of insulator was 0.69 eV off for electrons, against 0.64, and 0.87 for holes, against 0.92. Without silica, both were about twice as far off as predicting no change. Against internal photoemission, the conduction edges of insulators other than silica lay 0.5 eV too low on silicon, on average, and 0.5 eV too high on germanium. Barriers for holes were 0.7 eV too high on average, and Al₂O₃'s and HfO₂'s on silicon 0.9 to 2.3 eV too high. Nine of the alloy channels weren't compared, SiGe among them. The channel's gap, which the barrier for electrons subtracts, is unchecked, as are the density, the permittivity and the bonds.", "properties": {}}, "caveats": ["The potential feels no long-range field, and it sets where the ions near the interface end up, and so the interface's dipole. Melting eight pairs again in r²SCAN moved their mean barriers by up to 0.7 eV, and the standard errors leave that out.", "A stack has a gap if r²SCAN gives it over 0.3 eV at its one k-point. The others are averaged in, and the mean is unsound if they are the majority.", "By our own rule, a cell is partly crystallised if its cations' strongest Bragg peak is over half a perfect crystal's. Glassy ones have 0.15 to 0.4 of it, and some lie between.", "The hybrid's gaps of these glasses can miss those of real films by about 2 eV either way. Silica's is 9.9 eV against a measured 8.9 (Afanas'ev and Stesmans, 2000)."], "this_stack": {"electron_barrier_ev": 2.043, "hole_barrier_ev": 2.382, "r2scan_gap_at_one_k_point_ev": 1.289}, "mean_of_all_stacks": {"electron_barrier_ev": 1.914, "hole_barrier_ev": 2.511, "percent_with_a_gap": 100.0}, "partly_crystallised": false, "strongest_bragg_peak_of_the_cations": 0.257, "mean_atom_of_the_channel_faces": {"bonds_to_insulator_anions": 2.625, "bonds_to_insulator_cations": 0.5, "bonds_along_the_face": 0.0, "share_with_under_four_bonds": 0.0}, "largest_force_left_ev_angstrom": 0.096, "quench_ps": 14.7, "structure_from_learned_potential": {"lattice_angstrom": [[12.219, 0.0, 0.0], [0.0, 12.219, 0.0], [0.0, 0.0, 32.178]], "sites_fractional": [["In", 0.9916, 0.0114, 0.4609], ["In", 0.2541, 0.2402, 0.4722], ["In", 0.9982, 0.5088, 0.4653], ["In", 0.2179, 0.733, 0.4696], ["In", 0.5179, 0.0005, 0.4829], ["In", 0.7523, 0.2965, 0.4859], ["In", 0.4647, 0.4883, 0.4849], ["In", 0.7735, 0.7854, 0.4724], ["As", 0.1265, 0.3704, 0.426], ["As", 0.3888, 0.1201, 0.4308], ["As", 0.126, 0.8805, 0.4228], ["As", 0.3722, 0.6251, 0.4306], ["As", 0.6156, 0.3906, 0.4329], ["As", 0.8644, 0.155, 0.4287], ["As", 0.6287, 0.8868, 0.4269], ["As", 0.8685, 0.6364, 0.4246], ["In", 0.0002, 0.2511, 0.3782], ["In", 0.2594, 0.0057, 0.3795], ["In", 0.0006, 0.7517, 0.3774], ["In", 0.2525, 0.4999, 0.3799], ["In", 0.5059, 0.2546, 0.3821], ["In", 0.7553, 0.0113, 0.3804], ["In", 0.503, 0.7527, 0.3816], ["In", 0.7447, 0.5004, 0.3805], ["As", 0.125, 0.125, 0.3323], ["As", 0.375, 0.375, 0.3323], ["As", 0.125, 0.625, 0.3323], ["As", 0.375, 0.875, 0.3323], ["As", 0.625, 0.125, 0.3323], ["As", 0.875, 0.375, 0.3323], ["As", 0.625, 0.625, 0.3323], ["As", 0.875, 0.875, 0.3323], ["In", 0.0, 0.0, 0.2848], ["In", 0.25, 0.25, 0.2848], ["In", 0.0, 0.5, 0.2848], ["In", 0.25, 0.75, 0.2848], ["In", 0.5, 0.0, 0.2848], ["In", 0.75, 0.25, 0.2848], ["In", 0.5, 0.5, 0.2848], ["In", 0.75, 0.75, 0.2848], ["As", 0.125, 0.375, 0.2373], ["As", 0.375, 0.125, 0.2373], ["As", 0.125, 0.875, 0.2373], ["As", 0.375, 0.625, 0.2373], ["As", 0.625, 0.375, 0.2373], ["As", 0.875, 0.125, 0.2373], ["As", 0.625, 0.875, 0.2373], ["As", 0.875, 0.625, 0.2373], ["In", 0.0, 0.25, 0.1899], ["In", 0.25, 0.0, 0.1899], ["In", 0.0, 0.75, 0.1899], ["In", 0.25, 0.5, 0.1899], ["In", 0.5, 0.25, 0.1899], ["In", 0.75, 0.0, 0.1899], ["In", 0.5, 0.75, 0.1899], ["In", 0.75, 0.5, 0.1899], ["As", 0.125, 0.125, 0.1424], ["As", 0.375, 0.375, 0.1424], ["As", 0.125, 0.625, 0.1424], ["As", 0.375, 0.875, 0.1424], ["As", 0.625, 0.125, 0.1424], ["As", 0.875, 0.375, 0.1424], ["As", 0.625, 0.625, 0.1424], ["As", 0.875, 0.875, 0.1424], ["In", 0.9959, 0.0024, 0.0931], ["In", 0.2468, 0.2563, 0.0974], ["In", 0.9974, 0.5015, 0.0933], ["In", 0.2452, 0.7526, 0.0967], ["In", 0.5084, 0.9952, 0.097], ["In", 0.7492, 0.2552, 0.0921], ["In", 0.4945, 0.5053, 0.091], ["In", 0.7485, 0.751, 0.0953], ["As", 0.1217, 0.3683, 0.045], ["As", 0.387, 0.137, 0.057], ["As", 0.1292, 0.8805, 0.0444], ["As", 0.3455, 0.6224, 0.0483], ["As", 0.6334, 0.3862, 0.0431], ["As", 0.8717, 0.1212, 0.0405], ["As", 0.6391, 0.8859, 0.0475], ["As", 0.8673, 0.625, 0.0447], ["In", 0.0294, 0.2136, 0.9976], ["In", 0.2798, 0.008, 0.0083], ["In", 0.9799, 0.7707, 0.0024], ["In", 0.2221, 0.4726, 0.9851], ["In", 0.5208, 0.2327, 0.0031], ["In", 0.7456, 0.0089, 0.9857], ["In", 0.4808, 0.7686, 0.0174], ["In", 0.7181, 0.5491, 0.9892], ["O", 0.8159, 0.8751, 0.5717], ["O", 0.8754, 0.275, 0.8611], ["Ti", 0.5964, 0.3588, 0.9118], ["Ti", 0.9661, 0.0733, 0.6443], ["O", 0.3277, 0.507, 0.5637], ["O", 0.6985, 0.3999, 0.6349], ["O", 0.4552, 0.5684, 0.8844], ["O", 0.3863, 0.9063, 0.5036], ["O", 0.0862, 0.4971, 0.944], ["O", 0.5279, 0.5835, 0.7301], ["Ti", 0.6923, 0.0828, 0.6521], ["O", 0.9197, 0.2374, 0.6474], ["Ti", 0.7228, 0.9803, 0.8833], ["O", 0.5128, 0.3615, 0.6011], ["Ti", 0.5984, 0.6668, 0.5578], ["O", 0.9087, 0.4608, 0.8048], ["Ti", 0.7282, 0.2474, 0.734], ["Ti", 0.2534, 0.3777, 0.5501], ["O", 0.0947, 0.6275, 0.4952], ["O", 0.6861, 0.7262, 0.521], ["O", 0.8879, 0.9013, 0.4936], ["O", 0.5963, 0.9809, 0.5406], ["O", 0.0975, 0.1783, 0.6203], ["O", 0.1142, 0.4502, 0.7636], ["O", 0.4762, 0.7359, 0.9258], ["O", 0.4962, 0.448, 0.6728], ["O", 0.5188, 0.5667, 0.608], ["O", 0.0135, 0.4546, 0.8748], ["Ti", 0.0963, 0.3572, 0.91], ["O", 0.9857, 0.2838, 0.7782], ["O", 0.0036, 0.3845, 0.6911], ["Ti", 0.4906, 0.8518, 0.6376], ["O", 0.8652, 0.6137, 0.8662], ["O", 0.0809, 0.1041, 0.8052], ["O", 0.3897, 0.8768, 0.5982], ["O", 0.6283, 0.9365, 0.9268], ["Ti", 0.4809, 0.5931, 0.9451], ["Ti", 0.8583, 0.5797, 0.6107], ["O", 0.4998, 0.3178, 0.9486], ["O", 0.7244, 0.571, 0.5839], ["O", 0.9255, 0.5771, 0.7451], ["O", 0.7354, 0.9401, 0.7653], ["O", 0.5951, 0.3271, 0.7211], ["Ti", 0.4602, 0.011, 0.8378], ["Ti", 0.9646, 0.4091, 0.5545], ["O", 0.6213, 0.9535, 0.636], ["O", 0.8873, 0.4148, 0.504], ["Ti", 0.2655, 0.1803, 0.9365], ["O", 0.5831, 0.7888, 0.7481], ["O", 0.8117, 0.0681, 0.843], ["O", 0.4847, 0.3655, 0.8669], ["O", 0.158, 0.6524, 0.601], ["O", 0.6627, 0.1486, 0.4996], ["O", 0.9723, 0.2557, 0.5513], ["O", 0.8212, 0.3611, 0.7261], ["O", 0.6367, 0.0754, 0.7082], ["Ti", 0.4908, 0.4397, 0.7342], ["O", 0.3012, 0.0266, 0.814], ["O", 0.0318, 0.1479, 0.7062], ["Ti", 0.4296, 0.2102, 0.6051], ["Ti", 0.9708, 0.4296, 0.748], ["O", 0.2535, 0.2538, 0.7917], ["Ti", 0.0743, 0.2607, 0.6717], ["Ti", 0.6715, 0.6731, 0.7329], ["O", 0.112, 0.2869, 0.8559], ["O", 0.0276, 0.8081, 0.5562], ["O", 0.9736, 0.706, 0.937], ["Ti", 0.5539, 0.2708, 0.8266], ["O", 0.3371, 0.1109, 0.6282], ["O", 0.897, 0.4188, 0.605], ["O", 0.7882, 0.0794, 0.9238], ["O", 0.4399, 0.2532, 0.6687], ["Ti", 0.5273, 0.6022, 0.6661], ["O", 0.5852, 0.1842, 0.6234], ["Ti", 0.5767, 0.9486, 0.7308], ["Ti", 0.5054, 0.7128, 0.8702], ["O", 0.9037, 0.7042, 0.6363], ["O", 0.3883, 0.1194, 0.9579], ["O", 0.0054, 0.2728, 0.9378], ["O", 0.9609, 0.5816, 0.5636], ["O", 0.4434, 0.0079, 0.8921], ["O", 0.4826, 0.9203, 0.6907], ["Ti", 0.9343, 0.6553, 0.6898], ["O", 0.0462, 0.0401, 0.5213], ["O", 0.9547, 0.976, 0.7565], ["Ti", 0.3914, 0.4716, 0.6121], ["O", 0.1943, 0.2227, 0.5339], ["O", 0.5592, 0.6264, 0.9942], ["O", 0.2146, 0.2696, 0.6876], ["Ti", 0.8591, 0.6094, 0.8014], ["O", 0.3023, 0.4711, 0.8229], ["Ti", 0.6307, 0.1522, 0.5544], ["O", 0.8416, 0.5047, 0.9358], ["Ti", 0.2464, 0.3968, 0.7777], ["O", 0.1129, 0.4293, 0.5478], ["O", 0.62, 0.0061, 0.8382], ["O", 0.3348, 0.8128, 0.7634], ["Ti", 0.7318, 0.0677, 0.7981], ["Ti", 0.9425, 0.9238, 0.549], ["O", 0.0549, 0.9631, 0.6607], ["Ti", 0.9846, 0.1209, 0.7601], ["Ti", 0.3248, 0.1695, 0.6809], ["Ti", 0.679, 0.9215, 0.5814], ["O", 0.3517, 0.5432, 0.9586], ["O", 0.576, 0.5097, 0.5327], ["O", 0.0729, 0.6033, 0.68], ["O", 0.9907, 0.7904, 0.7173], ["Ti", 0.4426, 0.4916, 0.8349], ["O", 0.2066, 0.784, 0.6755], ["O", 0.4814, 0.9633, 0.7744], ["O", 0.6633, 0.642, 0.6756], ["O", 0.8949, 0.7577, 0.7971], ["O", 0.8064, 0.8621, 0.8807], ["O", 0.7945, 0.7515, 0.7193], ["O", 0.8584, 0.8746, 0.9713], ["O", 0.8292, 0.1456, 0.7579], ["Ti", 0.4954, 0.9988, 0.9466], ["O", 0.8575, 0.5271, 0.667], ["O", 0.4647, 0.6431, 0.8125], ["O", 0.4613, 0.1631, 0.8259], ["O", 0.7249, 0.6044, 0.7804], ["O", 0.4648, 0.8405, 0.8387], ["O", 0.4137, 0.9095, 0.9818], ["O", 0.3448, 0.4262, 0.7373], ["O", 0.831, 0.0343, 0.6616], ["O", 0.9636, 0.0411, 0.5889], ["Ti", 0.3674, 0.8149, 0.5457], ["O", 0.7405, 0.6863, 0.9422], ["Ti", 0.9765, 0.342, 0.8321], ["Ti", 0.5877, 0.3162, 0.6603], ["O", 0.6893, 0.3118, 0.5508], ["Ti", 0.1079, 0.8737, 0.7001], ["O", 0.4475, 0.7257, 0.661], ["O", 0.7312, 0.3068, 0.9371], ["Ti", 0.0697, 0.1543, 0.562], ["O", 0.3392, 0.3733, 0.5008], ["O", 0.5162, 0.4032, 0.7923], ["O", 0.7302, 0.2363, 0.675], ["O", 0.6548, 0.206, 0.7872], ["O", 0.2331, 0.7542, 0.5331], ["O", 0.3148, 0.3255, 0.5991], ["O", 0.4773, 0.1662, 0.5542], ["O", 0.239, 0.1348, 0.8858], ["O", 0.4629, 0.7036, 0.5365], ["O", 0.6884, 0.4497, 0.8635], ["Ti", 0.7271, 0.5647, 0.8904], ["Ti", 0.8394, 0.7808, 0.927], ["O", 0.2315, 0.3301, 0.9386], ["O", 0.6175, 0.505, 0.9343], ["O", 0.6451, 0.6806, 0.8666], ["O", 0.311, 0.544, 0.6511], ["Ti", 0.8708, 0.8509, 0.7552], ["Ti", 0.4597, 0.7781, 0.7853], ["Ti", 0.7804, 0.2175, 0.8986], ["Ti", 0.197, 0.6456, 0.6542], ["Ti", 0.6369, 0.4341, 0.5791], ["Ti", 0.9621, 0.5572, 0.9141], ["O", 0.6427, 0.2293, 0.8738], ["O", 0.7289, 0.0751, 0.5887], ["O", 0.5909, 0.0889, 0.9794], ["O", 0.3435, 0.0818, 0.7249], ["Ti", 0.1995, 0.1568, 0.8292], ["O", 0.1752, 0.9501, 0.7407], ["Ti", 0.0858, 0.6735, 0.553], ["O", 0.5978, 0.787, 0.5966], ["Ti", 0.8471, 0.3609, 0.6619], ["Ti", 0.3109, 0.9706, 0.7609], ["O", 0.1682, 0.1188, 0.975]]}, "structure_after_r2scan": {"lattice_angstrom": [[12.219, 0.0, 0.0], [0.0, 12.219, 0.0], [0.0, 0.0, 32.178]], "sites_fractional": [["In", 0.9879, 0.0046, 0.4609], ["In", 0.2532, 0.2355, 0.469], ["In", 0.9934, 0.5023, 0.4656], ["In", 0.2136, 0.729, 0.4685], ["In", 0.5212, 0.9995, 0.484], ["In", 0.7382, 0.2844, 0.4834], ["In", 0.4326, 0.5157, 0.5018], ["In", 0.7738, 0.7775, 0.4715], ["As", 0.1224, 0.3665, 0.4259], ["As", 0.3911, 0.1146, 0.43], ["As", 0.1242, 0.8783, 0.4225], ["As", 0.3693, 0.6187, 0.432], ["As", 0.6062, 0.3978, 0.4349], ["As", 0.8604, 0.1487, 0.4293], ["As", 0.6272, 0.8814, 0.4277], ["As", 0.8671, 0.6298, 0.4237], ["In", 0.9957, 0.2476, 0.3784], ["In", 0.2586, 0.0047, 0.3794], ["In", 0.9984, 0.749, 0.3775], ["In", 0.25, 0.4967, 0.3805], ["In", 0.509, 0.2574, 0.3833], ["In", 0.7515, 0.0063, 0.3804], ["In", 0.5001, 0.7488, 0.3826], ["In", 0.739, 0.4919, 0.3811], ["As", 0.125, 0.125, 0.3323], ["As", 0.375, 0.375, 0.3323], ["As", 0.125, 0.625, 0.3323], ["As", 0.375, 0.875, 0.3323], ["As", 0.625, 0.125, 0.3323], ["As", 0.875, 0.375, 0.3323], ["As", 0.625, 0.625, 0.3323], ["As", 0.875, 0.875, 0.3323], ["In", 0.0, 0.0, 0.2848], ["In", 0.25, 0.25, 0.2848], ["In", 0.0, 0.5, 0.2848], ["In", 0.25, 0.75, 0.2848], ["In", 0.5, 0.0, 0.2848], ["In", 0.75, 0.25, 0.2848], ["In", 0.5, 0.5, 0.2848], ["In", 0.75, 0.75, 0.2848], ["As", 0.125, 0.375, 0.2373], ["As", 0.375, 0.125, 0.2373], ["As", 0.125, 0.875, 0.2373], ["As", 0.375, 0.625, 0.2373], ["As", 0.625, 0.375, 0.2373], ["As", 0.875, 0.125, 0.2373], ["As", 0.625, 0.875, 0.2373], ["As", 0.875, 0.625, 0.2373], ["In", 0.0, 0.25, 0.1899], ["In", 0.25, 0.0, 0.1899], ["In", 0.0, 0.75, 0.1899], ["In", 0.25, 0.5, 0.1899], ["In", 0.5, 0.25, 0.1899], ["In", 0.75, 0.0, 0.1899], ["In", 0.5, 0.75, 0.1899], ["In", 0.75, 0.5, 0.1899], ["As", 0.125, 0.125, 0.1424], ["As", 0.375, 0.375, 0.1424], ["As", 0.125, 0.625, 0.1424], ["As", 0.375, 0.875, 0.1424], ["As", 0.625, 0.125, 0.1424], ["As", 0.875, 0.375, 0.1424], ["As", 0.625, 0.625, 0.1424], ["As", 0.875, 0.875, 0.1424], ["In", 0.997, 0.0003, 0.0928], ["In", 0.2485, 0.2536, 0.0968], ["In", 0.0002, 0.4979, 0.0932], ["In", 0.2492, 0.7482, 0.0962], ["In", 0.5102, 0.9929, 0.0965], ["In", 0.7505, 0.253, 0.0916], ["In", 0.4948, 0.5043, 0.0907], ["In", 0.7516, 0.7478, 0.0947], ["As", 0.1199, 0.3605, 0.0441], ["As", 0.387, 0.1327, 0.056], ["As", 0.1303, 0.8751, 0.0447], ["As", 0.3446, 0.6152, 0.0469], ["As", 0.6336, 0.3832, 0.0429], ["As", 0.8677, 0.1137, 0.0405], ["As", 0.6367, 0.8781, 0.0469], ["As", 0.8692, 0.6179, 0.0447], ["In", 0.0271, 0.2029, 0.9975], ["In", 0.2818, 0.9992, 0.0084], ["In", 0.9839, 0.7615, 0.0031], ["In", 0.2228, 0.4566, 0.9835], ["In", 0.5218, 0.2276, 0.003], ["In", 0.7423, 0.9973, 0.9856], ["In", 0.4818, 0.7577, 0.0148], ["In", 0.7221, 0.541, 0.9888], ["O", 0.8221, 0.8584, 0.573], ["O", 0.8812, 0.2532, 0.8587], ["Ti", 0.6052, 0.3457, 0.9105], ["Ti", 0.9717, 0.0534, 0.6442], ["O", 0.3403, 0.49, 0.5611], ["O", 0.701, 0.3819, 0.6341], ["O", 0.4587, 0.5513, 0.8833], ["O", 0.3978, 0.8924, 0.5048], ["O", 0.0908, 0.4831, 0.941], ["O", 0.5385, 0.5615, 0.7292], ["Ti", 0.7002, 0.0635, 0.6503], ["O", 0.9229, 0.2173, 0.6459], ["Ti", 0.7247, 0.9653, 0.8837], ["O", 0.5166, 0.3415, 0.5999], ["Ti", 0.6099, 0.6485, 0.5577], ["O", 0.9129, 0.4409, 0.8028], ["Ti", 0.7319, 0.2201, 0.7322], ["Ti", 0.2521, 0.3565, 0.549], ["O", 0.0952, 0.6179, 0.4951], ["O", 0.6931, 0.7158, 0.522], ["O", 0.8884, 0.892, 0.4942], ["O", 0.6021, 0.9648, 0.5421], ["O", 0.1037, 0.1616, 0.6193], ["O", 0.1192, 0.4289, 0.7626], ["O", 0.4744, 0.7186, 0.9253], ["O", 0.5017, 0.429, 0.6714], ["O", 0.5229, 0.5483, 0.6075], ["O", 0.0132, 0.4364, 0.8733], ["Ti", 0.0942, 0.3429, 0.9093], ["O", 0.9906, 0.2637, 0.776], ["O", 0.0068, 0.3643, 0.6893], ["Ti", 0.4931, 0.8331, 0.6376], ["O", 0.8701, 0.5982, 0.8645], ["O", 0.0833, 0.0837, 0.8044], ["O", 0.3925, 0.8546, 0.598], ["O", 0.6299, 0.926, 0.9281], ["Ti", 0.4851, 0.5751, 0.9445], ["Ti", 0.8624, 0.5625, 0.6104], ["O", 0.5072, 0.3042, 0.9466], ["O", 0.7283, 0.5541, 0.5833], ["O", 0.9313, 0.5568, 0.7439], ["O", 0.7432, 0.9186, 0.7655], ["O", 0.5977, 0.3022, 0.7189], ["Ti", 0.4626, 0.9964, 0.8371], ["Ti", 0.9667, 0.3921, 0.5533], ["O", 0.6288, 0.9304, 0.6372], ["O", 0.8891, 0.4054, 0.5045], ["Ti", 0.2579, 0.161, 0.9355], ["O", 0.5884, 0.7709, 0.7462], ["O", 0.8166, 0.0473, 0.8427], ["O", 0.4934, 0.3499, 0.8651], ["O", 0.1643, 0.6352, 0.5999], ["O", 0.648, 0.1337, 0.4988], ["O", 0.9762, 0.2397, 0.5499], ["O", 0.8241, 0.3364, 0.7239], ["O", 0.6446, 0.0582, 0.7086], ["Ti", 0.4981, 0.4171, 0.7326], ["O", 0.3071, 0.0084, 0.8126], ["O", 0.0347, 0.1263, 0.7035], ["Ti", 0.4266, 0.1913, 0.605], ["Ti", 0.9758, 0.4068, 0.7464], ["O", 0.2573, 0.2348, 0.7917], ["Ti", 0.0791, 0.2417, 0.6698], ["Ti", 0.6769, 0.6543, 0.732], ["O", 0.1151, 0.2696, 0.8552], ["O", 0.0334, 0.7942, 0.5562], ["O", 0.9758, 0.6931, 0.9378], ["Ti", 0.562, 0.2548, 0.8255], ["O", 0.3368, 0.0918, 0.6292], ["O", 0.899, 0.4014, 0.604], ["O", 0.7899, 0.0655, 0.924], ["O", 0.4392, 0.2379, 0.6668], ["Ti", 0.5353, 0.5827, 0.6655], ["O", 0.5838, 0.1618, 0.6229], ["Ti", 0.5812, 0.9314, 0.7289], ["Ti", 0.5059, 0.697, 0.87], ["O", 0.906, 0.6873, 0.6361], ["O", 0.382, 0.1057, 0.9572], ["O", 0.0026, 0.2581, 0.937], ["O", 0.9645, 0.5674, 0.5639], ["O", 0.4464, 0.9961, 0.8912], ["O", 0.4818, 0.9059, 0.69], ["Ti", 0.9385, 0.637, 0.6891], ["O", 0.0504, 0.0251, 0.5207], ["O", 0.9625, 0.9558, 0.7543], ["Ti", 0.3972, 0.4529, 0.6115], ["O", 0.1978, 0.2097, 0.5328], ["O", 0.5617, 0.6148, 0.9931], ["O", 0.2163, 0.2489, 0.6896], ["Ti", 0.866, 0.5896, 0.799], ["O", 0.3091, 0.4522, 0.8214], ["Ti", 0.6294, 0.132, 0.5553], ["O", 0.8473, 0.4955, 0.935], ["Ti", 0.2526, 0.3768, 0.7767], ["O", 0.1163, 0.4164, 0.5483], ["O", 0.6242, 0.9885, 0.8383], ["O", 0.341, 0.7972, 0.7626], ["Ti", 0.7361, 0.0461, 0.798], ["Ti", 0.9468, 0.9094, 0.5489], ["O", 0.0599, 0.9407, 0.6587], ["Ti", 0.9897, 0.1005, 0.7581], ["Ti", 0.3283, 0.1522, 0.6819], ["Ti", 0.6838, 0.9003, 0.5818], ["O", 0.3599, 0.5192, 0.9596], ["O", 0.5832, 0.4931, 0.5328], ["O", 0.0769, 0.5839, 0.6784], ["O", 0.9993, 0.7699, 0.7172], ["Ti", 0.4496, 0.4753, 0.8331], ["O", 0.2141, 0.7638, 0.6749], ["O", 0.4901, 0.9462, 0.7735], ["O", 0.6706, 0.6249, 0.6744], ["O", 0.9032, 0.7384, 0.7962], ["O", 0.8089, 0.8477, 0.8819], ["O", 0.8022, 0.7315, 0.7183], ["O", 0.8602, 0.8637, 0.9734], ["O", 0.8345, 0.1234, 0.7568], ["Ti", 0.4954, 0.9903, 0.9464], ["O", 0.8623, 0.5086, 0.6664], ["O", 0.47, 0.6268, 0.8111], ["O", 0.4679, 0.1475, 0.8255], ["O", 0.7295, 0.5858, 0.7797], ["O", 0.4667, 0.8245, 0.8381], ["O", 0.4145, 0.8998, 0.9811], ["O", 0.3521, 0.4028, 0.7362], ["O", 0.8372, 0.0141, 0.6621], ["O", 0.9676, 0.0268, 0.5882], ["Ti", 0.3753, 0.7965, 0.5445], ["O", 0.7439, 0.6747, 0.9423], ["Ti", 0.9818, 0.3224, 0.8305], ["Ti", 0.5913, 0.2945, 0.6582], ["O", 0.6922, 0.2906, 0.5503], ["Ti", 0.1147, 0.854, 0.6986], ["O", 0.455, 0.7068, 0.6621], ["O", 0.739, 0.2954, 0.9362], ["Ti", 0.0732, 0.1378, 0.5609], ["O", 0.3327, 0.3651, 0.4999], ["O", 0.5259, 0.3864, 0.7909], ["O", 0.7329, 0.2151, 0.6722], ["O", 0.6619, 0.1867, 0.7862], ["O", 0.2405, 0.7405, 0.5323], ["O", 0.3161, 0.3098, 0.5989], ["O", 0.4764, 0.1438, 0.5547], ["O", 0.2327, 0.1083, 0.8851], ["O", 0.4674, 0.6766, 0.5338], ["O", 0.6931, 0.4379, 0.8632], ["Ti", 0.7318, 0.5543, 0.8894], ["Ti", 0.8436, 0.7707, 0.9289], ["O", 0.2297, 0.3109, 0.9377], ["O", 0.6235, 0.4919, 0.9338], ["O", 0.6465, 0.669, 0.8668], ["O", 0.3142, 0.5239, 0.6498], ["Ti", 0.8777, 0.8303, 0.7544], ["Ti", 0.4659, 0.7628, 0.7847], ["Ti", 0.7874, 0.2027, 0.8986], ["Ti", 0.201, 0.6262, 0.6533], ["Ti", 0.6407, 0.4142, 0.5778], ["Ti", 0.9653, 0.5463, 0.9117], ["O", 0.6519, 0.2147, 0.8725], ["O", 0.7333, 0.0575, 0.5897], ["O", 0.5885, 0.0822, 0.9789], ["O", 0.3583, 0.0717, 0.7267], ["Ti", 0.2, 0.1378, 0.8291], ["O", 0.1848, 0.9378, 0.7368], ["Ti", 0.0878, 0.6581, 0.5526], ["O", 0.5993, 0.7677, 0.596], ["Ti", 0.8504, 0.3405, 0.6603], ["Ti", 0.319, 0.9548, 0.7593], ["O", 0.1636, 0.1053, 0.9756]]}, "definitions": "The barrier for holes is the channel's valence edge less the insulator's, and that for electrons is the insulator's conduction edge less the channel's. By our own rule, the glass's valence edge passes over one filled level for every 20 anions, which in oxides usually puts it 0.2 to 0.7 eV under the highest, and with nitrogen can put it further. Its conduction edge passes over up to as many empty levels that are spread over fewer than ten atoms.", "run_times": ["r²SCAN and HSE06 on the channel's crystal in our DFT code (8 atoms): 52 s on 16 vCPUs (AMD EPYC).", "melt, quench and vibrations of the glass with PET-MAD, 6 runs (105 atoms): 1,273 to 3,228 s each on 4 vCPUs (AMD EPYC, Intel Xeon).", "r²SCAN relaxation of the glass in our DFT code, 6 runs (105 atoms): 143 to 1,404 s each on 16 vCPUs (AMD EPYC, Intel Xeon).", "levels of the glass in our DFT code, once with HSE06 and twice with dielectric-dependent PBE0, 6 runs (105 atoms): 282 to 732 s each on 16 vCPUs (AMD EPYC).", "melt and quench of the insulator on the channel with PET-MAD, 10 runs (256 atoms): 581 to 4,197 s each on 16 vCPUs (AMD EPYC, Intel Xeon).", "r²SCAN relaxation of the stack in our DFT code, 10 runs (256 atoms): 304 to 1,620 s each on 16 vCPUs (AMD EPYC, Intel Xeon)."]}